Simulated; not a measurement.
{"formula": "RhCuSi", "space_group": "P4/nmm", "property": "electric field gradients and quadrupole couplings", "method": {"name": "r²SCAN", "program": "dft", "known_error": "In our tests on 74 crystals, 83 quadrupole couplings of various elements lay typically 10% from the measured ones, and within 25% four times in five, though small ones can be far off."}, "notes": ["The gradients are for atoms at rest. Vzz is the tensor's principal value of largest size. A coupling is the size of eQVzz/h, for the isotope's tabulated quadrupole moment Q (Stone, IAEA, INDC(NDS)-0833, 2021)."], "caution": "Some of these results are doubtful; see the notes after them.", "values": {"sites": {"Rh": {"Vzz_1e21_V_per_m2": 1.27, "asymmetry": 0.0}, "Cu": {"Vzz_1e21_V_per_m2": 0.65, "asymmetry": 0.0, "Vzz_axis": "along c", "isotope": "63Cu", "quadrupole_coupling_size_MHz": 3.43, "highest_NQR_line_MHz": 1.72}, "Si": {"Vzz_1e21_V_per_m2": -0.41, "asymmetry": 0.0}}}, "structure": {"origin_choice": 2, "cell": {"a": 3.49, "c": 6.179}, "sites": [["Rh", "2c", 0.25, 0.25, 0.3514], ["Cu", "2a", 0.75, 0.25, 0], ["Si", "2c", 0.25, 0.25, 0.7266]], "relaxed_in": "r²SCAN", "starting_structure": "a calculated one from the Alexandria database"}, "ground_state": {"method": "r²SCAN", "program": "dft", "energy_above_hull_meV_per_atom": 35, "magnetic_order": "none"}, "notes_on_the_results": {"notes": ["By Löwdin's projections, Cu's d orbitals hold 9.70 electrons, and dxy + dx²−y² − (dxz + dyz)/2 − dz² is +0.02, with z along the axis of Vzz. These counts move charge from anions to cations, so they compare only between sites with like neighbours, and to about 0.03 electron. A positive imbalance makes Vzz more positive, but uneven p orbitals, which aren't counted, often outweigh it.", "At Rh and Si, a coarser mesh of k-points may change the gradient by up to a quarter, or by 0.04 × 10²¹ V/m² where it is small."]}, "run_times": {"this_property": ["r²SCAN single point with electric field gradients (6 atoms, 5,202 k-points): 10 s on 16 vCPUs (AMD EPYC).", "r²SCAN single point with electric field gradients (6 atoms, 2,268 k-points): 21 s on 4 vCPUs (AMD EPYC).", "r²SCAN single point (6 atoms, 1,152 k-points): 19 s on 4 vCPUs (AMD EPYC).", "Together these used 5.3 vCPU-minutes."]}}